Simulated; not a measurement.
{"formula": "CaPd4CuSn2", "space_group": "R-3m", "property": "plasma frequency and Fermi velocity", "method": {"name": "r²SCAN", "program": "The DFT code and BoltzTraP2 26.3.1", "known_error": "In our tests on 28 metals, its plasma frequencies missed the measured ones by 13% in the median and were mostly too high, most of all in the magnets Fe and FeSn, at 1.7 and 2.6 times the measured."}, "notes": ["BoltzTraP2 interpolated the bands from 1248 irreducible k-points. The sums over the Fermi surface are at 300 K, without spin–orbit coupling. The plasma frequency is Drude's, unscreened. All electrons are taken to have one mean free path λ, which isn't calculated. Correlations that make electrons heavier are left out."], "structure": {"cell": {"a": 4.506, "c": 24.533}, "sites": [["Ca", "3a", 0, 0, 0], ["Pd", "6c", 0, 0, 0.1304], ["Pd", "6c", 0, 0, 0.3979], ["Cu", "3b", 0, 0, 0.5], ["Sn", "6c", 0, 0, 0.2424]], "relaxed_in": "r²SCAN", "starting_structure": "a calculated one from the Alexandria database"}, "values": {"plasma_frequency_eV": 5.89, "rms_fermi_velocity_1e5_m_per_s": 7.76, "resistivity_times_mean_free_path_1e-16_ohm_m2": 11.4, "lowest_plasma_frequency_eV": 4.66, "highest_plasma_frequency_eV": 6.41, "resistivity_times_mean_free_path_along_best_axis_1e-16_ohm_m2": 9.83, "resistivity_times_mean_free_path_along_worst_axis_1e-16_ohm_m2": 16.5}, "ground_state": {"method": "r²SCAN", "program": "dft", "energy_above_hull_meV_per_atom": 49, "magnetic_order": "none"}, "notes_on_the_results": {"notes": ["The plasma frequency is 6.41 eV in the ab plane and 4.66 along c, with a root mean square of 5.89. On their own k-mesh, these sums have 0.40 states per eV and atom at the Fermi level.", "The resistivity times λ is 9.83 × 10⁻¹⁶ Ω m² in the ab plane and 16.5 along c, with a harmonic mean of 11.4."]}, "run_times": {"this_property": ["r²SCAN single point with band energies (8 atoms, 392 k-points, bands at 58 k-points): 16 s on 4 vCPUs (AMD EPYC).", "r²SCAN single point with band energies, 6 runs (8 atoms, 392 k-points): from 9 s (bands at 169 k-points) to 26 s (bands at 1,248 k-points) on 16 vCPUs (AMD EPYC), summing to 98 s.", "BoltzTraP2, band interpolation and Boltzmann transport, 4 runs (8 atoms, 5 bands): from 8 s (58 irreducible k-points) to 19 s (1,248 irreducible k-points) on 4 vCPUs (AMD EPYC), summing to 44 s.", "Together these used 30 vCPU-minutes."]}}